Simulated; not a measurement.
{"material": "amorphous In₅₉Ge₂₂W₁₉ oxide", "family": "amorphous oxide semiconductors", "design": {"base": "In", "second": "W", "second_percent": 19, "third": "Ge", "third_percent": 22, "fourth": null, "fourth_percent": 0}, "nominal_atomic_percent": {"Ge": 7.6, "In": 20.38, "O": 65.46, "W": 6.56}, "method": "One cell of this glass, which learned potentials quenched from the melt and DFT then relaxed. One cell's values scatter about the glass's. Springs kept the hot anions from pairing. So fast a quench leaves more disorder than a real glass has, and the composition may really crystallise or unmix. VASP then calculated the cells in r²SCAN+rVV10 at one k-point, without spin. A cell counts as relaxed if no force is over 0.15 eV/Å. A learned potential proposes how the ions follow a strain or a field, and directions in which it slides are pinned. That can leave one cell's modulus a fifth too high. The moduli are Voigt's averages, an upper bound. Neighbours are counted within 1.32 times the cation's usual distance to its three nearest anions, and their means are over the cations. The mean bond length averages each kind of bond's median. The formation energy is from the elements' crystals and molecules, whose runs had their own cutoff and k-meshes, with no correction. The electrons' responses are plain r²SCAN's. The spectrum is of independent electrons on a finer mesh, with the empty bands raised by HSE06's shift. Tauc's line is fitted where α is 30,000 to 200,000 per cm, and no gap is given where it ends well below the cells' lowest transitions. The index is at 633 nm, from ε∞ in a finite field, with that spectrum's dispersion.", "check_against_measurements": {"summary": "Against measurements on dense films and bulk glasses of oxides and oxynitrides, this method's mean error, and its root-mean-square error in a change, were: density 1% low and 5% (45 cases); Young's modulus 18% low and 21% (29 cases); index 1% high and 3% (34 cases); dielectric constant κ 3% low and 37% (76 cases); Tauc gap 13% low and 23% (31 cases, and 1 with no value). Over amorphous materials of all sorts, they were 1% high and 2% for 50 bond lengths, and 1% high and 13% for 53 coordination numbers. No formation energy or thermal conductivity was compared.", "properties": {"density": {"bar": "met", "least_change_taken_as_resolved": "12%"}, "Young's modulus": {"bar": "missed, with an error in a change of 21% (23% among films), against a bar of 11% and 64% for predicting no change", "least_change_taken_as_resolved": "26%"}, "refractive index": {"bar": "missed, with an error in a change of 4.1% among films, against a bar of 3.5% and 19% for predicting no change", "least_change_taken_as_resolved": "7%"}, "dielectric constant κ": {"bar": "missed, with an error in a change of 37% (45% among films), against a bar of 15% and 90% for predicting no change", "least_change_taken_as_resolved": "57%"}, "mean bond length": {"bar": "missed, with an error in a change of 2.7% among films, against a bar of 2% and 22% for predicting no change", "least_change_taken_as_resolved": "4%"}, "mean coordination number": {"bar": "missed, with an error in a change of 13% (15% among films), against a bar of 10% and 69% for predicting no change", "least_change_taken_as_resolved": "17%"}}}, "atoms_in_the_cell": {"Ge": 8, "In": 20, "O": 64, "W": 6}, "density_g_per_cm3": 6.008, "youngs_modulus_gpa": 62.084, "mean_coordination": 5.059, "mean_bond_length_angstrom": 2.006, "formation_energy_ev_per_atom": -1.869, "static_dielectric_constant": 13.62, "refractive_index": 1.97, "tauc_gap_ev": 3.256, "bulk_modulus_gpa": 56.421, "shear_modulus_gpa": 23.578, "electronic_dielectric_constant": 3.709, "hse06_gap_between_levels_at_gamma_ev": 3.178, "failures": [], "structure_from_the_learned_potential": {"cubic_cell_side_angstrom": 11.169, "positions_angstrom": {"Ge": [[10.925, 7.123, 9.475], [3.803, 6.071, 1.42], [1.052, 0.482, 0.91], [6.659, 10.314, 8.725], [3.453, 4.641, 5.925], [2.283, 4.988, 9.376], [7.527, 8.209, 2.124], [7.392, 1.603, 10.375]], "In": [[6.616, 0.654, 2.552], [9.754, 2.432, 1.757], [4.104, 10.301, 6.94], [5.436, 7.725, 10.726], [11.134, 4.094, 5.648], [1.708, 6.655, 3.408], [2.115, 3.317, 2.77], [9.936, 5.659, 3.009], [5.455, 4.438, 8.719], [5.141, 7.48, 4.479], [4.583, 2.692, 0.122], [9.945, 10.319, 3.323], [7.397, 9.521, 5.467], [10.05, 7.629, 6.188], [7.6, 5.391, 5.71], [5.377, 4.027, 3.188], [7.541, 7.115, 8.372], [9.55, 0.22, 7.707], [10.733, 8.461, 0.825], [8.247, 5.558, 0.224]], "O": [[0.208, 10.59, 6.817], [0.443, 8.581, 10.148], [8.054, 6.538, 2.118], [7.499, 11.007, 10.065], [5.362, 9.07, 5.848], [2.36, 9.441, 3.356], [3.008, 6.207, 8.314], [4.043, 2.758, 2.052], [3.538, 4.087, 4.286], [9.548, 7.474, 8.306], [4.878, 10.817, 3.11], [1.77, 5.048, 6.314], [6.153, 8.638, 8.976], [6.65, 6.154, 10.134], [7.156, 0.357, 4.645], [8.945, 2.105, 11.033], [3.596, 7.219, 0.127], [2.814, 8.732, 7.325], [1.156, 7.464, 5.308], [0.578, 7.094, 7.71], [7.942, 10.122, 7.506], [8.412, 1.883, 8.657], [9.676, 5.714, 5.156], [10.946, 1.516, 8.386], [6.273, 1.365, 0.667], [6.142, 2.834, 9.865], [3.729, 6.482, 5.805], [3.818, 4.509, 10.173], [8.965, 9.177, 1.882], [0.899, 2.225, 5.936], [2.295, 0.759, 7.802], [2.726, 0.132, 1.384], [0.058, 10.397, 1.595], [0.326, 0.105, 4.263], [7.836, 7.484, 6.258], [6.087, 5.603, 4.372], [9.708, 6.95, 10.863], [0.801, 5.692, 9.965], [6.783, 8.553, 3.656], [8.809, 0.878, 2.806], [7.612, 3.253, 5.833], [2.421, 1.418, 3.78], [6.787, 5.397, 7.578], [4.427, 3.801, 7.026], [0.831, 0.45, 10.38], [8.801, 4.462, 9.716], [9.644, 3.038, 4.024], [2.882, 10.919, 5.428], [0.649, 2.04, 1.672], [9.475, 9.267, 5.031], [0.663, 4.684, 3.705], [5.289, 0.074, 8.253], [9.389, 4.397, 1.519], [1.94, 3.465, 8.509], [2.984, 1.796, 10.293], [2.302, 5.223, 1.718], [6.4, 8.783, 0.959], [0.12, 3.087, 10.174], [3.732, 7.028, 2.982], [11.126, 7.324, 2.547], [5.315, 5.197, 1.419], [10.227, 3.951, 7.555], [6.864, 2.606, 3.37], [9.299, 1.099, 5.85]], "W": [[8.255, 2.027, 4.728], [1.18, 0.482, 5.755], [3.112, 10.999, 3.168], [2.197, 7.148, 6.863], [1.602, 1.738, 9.14], [9.829, 3.133, 9.119]]}}, "structure_relaxed_by_dft": {"cubic_cell_side_angstrom": 11.142, "positions_angstrom": {"Ge": [[10.893, 7.096, 9.466], [3.811, 5.989, 1.387], [1.057, 0.481, 0.9], [6.644, 10.304, 8.698], [3.464, 4.625, 5.936], [2.282, 4.987, 9.405], [7.461, 8.204, 2.106], [7.383, 1.609, 10.333]], "In": [[6.594, 0.655, 2.538], [9.757, 2.45, 1.738], [4.046, 10.293, 6.978], [5.344, 7.744, 10.657], [11.113, 4.114, 5.614], [1.712, 6.751, 3.375], [2.128, 3.304, 2.795], [9.924, 5.666, 2.994], [5.459, 4.495, 8.749], [5.113, 7.475, 4.488], [4.573, 2.665, 0.127], [9.9, 10.31, 3.302], [7.345, 9.51, 5.452], [10.019, 7.639, 6.132], [7.58, 5.376, 5.707], [5.372, 4.015, 3.192], [7.555, 7.112, 8.364], [9.542, 0.211, 7.663], [10.635, 8.478, 0.8], [8.157, 5.543, 0.247]], "O": [[0.208, 10.541, 6.778], [0.457, 8.551, 10.138], [8.034, 6.546, 2.129], [7.52, 10.981, 10.028], [5.309, 9.086, 5.85], [2.412, 9.276, 3.364], [3.046, 6.18, 8.33], [4.058, 2.73, 2.066], [3.549, 4.027, 4.314], [9.552, 7.54, 8.256], [4.851, 10.781, 3.106], [1.775, 5.031, 6.327], [6.132, 8.626, 8.939], [6.581, 6.158, 10.104], [7.138, 0.368, 4.616], [8.939, 2.122, 10.991], [3.541, 7.174, 0.129], [2.779, 8.693, 7.332], [1.085, 7.446, 5.331], [0.599, 6.968, 7.766], [7.912, 10.118, 7.464], [8.404, 1.89, 8.613], [9.648, 5.718, 5.14], [10.936, 1.517, 8.337], [6.266, 1.338, 0.65], [6.139, 2.847, 9.843], [3.714, 6.478, 5.806], [3.81, 4.497, 10.213], [8.881, 9.204, 1.85], [0.883, 2.231, 5.862], [2.301, 0.759, 7.735], [2.699, 0.072, 1.422], [0.029, 10.386, 1.575], [0.38, 0.024, 4.216], [7.789, 7.478, 6.24], [6.06, 5.592, 4.381], [9.615, 6.954, 10.809], [0.791, 5.667, 10.014], [6.724, 8.56, 3.642], [8.8, 0.905, 2.794], [7.614, 3.236, 5.818], [2.422, 1.394, 3.783], [6.876, 5.341, 7.608], [4.466, 3.824, 7.051], [0.833, 0.427, 10.334], [8.809, 4.49, 9.705], [9.647, 3.063, 3.996], [2.873, 10.84, 5.388], [0.671, 2.045, 1.663], [9.412, 9.255, 4.987], [0.688, 4.738, 3.695], [5.267, 0.103, 8.256], [9.357, 4.408, 1.508], [1.971, 3.46, 8.502], [2.975, 1.757, 10.283], [2.303, 5.158, 1.688], [6.324, 8.759, 0.936], [0.15, 3.043, 10.142], [3.758, 6.922, 2.973], [11.08, 7.354, 2.524], [5.357, 5.148, 1.392], [10.211, 3.941, 7.529], [6.883, 2.617, 3.333], [9.317, 1.073, 5.793]], "W": [[8.26, 2.026, 4.693], [1.183, 0.481, 5.725], [3.086, 10.899, 3.217], [2.167, 7.098, 6.87], [1.599, 1.734, 9.109], [9.807, 3.137, 9.1]]}}, "run_times": ["melt and quench on the learned potential PET-MAD-S 1.6 (with VASP's single points, to correct its pressure), 6 runs (98 to 99 atoms): 2,543 to 3,236 s each on 16 vCPUs (AMD EPYC, Intel Xeon).", "r²SCAN+rVV10 relaxation in VASP, 6 runs (98 to 99 atoms): 1,520 to 6,391 s each on 16 vCPUs (AMD EPYC).", "r²SCAN response to a field in VASP, 4 runs (98 to 99 atoms): 2,272 to 3,803 s each on 16 vCPUs (AMD EPYC).", "r²SCAN+rVV10 force constants in VASP, 4 runs (98 to 99 atoms): 1,505 to 1,710 s each on 16 vCPUs (AMD EPYC).", "r²SCAN+rVV10 elastic constants in VASP, 6 runs (98 to 99 atoms): 2,605 to 4,091 s each on 16 vCPUs (AMD EPYC, Intel Xeon).", "HSE06 levels in VASP, 4 runs (98 to 99 atoms): 246 to 360 s each on 16 vCPUs (AMD EPYC).", "r²SCAN optical spectrum in VASP, 4 runs (98 to 99 atoms): 1,943 to 2,441 s each on 16 vCPUs (AMD EPYC)."]}